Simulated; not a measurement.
{"formula": "Mg5Rh6P", "space_group": "Immm", "property": "electric field gradients and quadrupole couplings", "method": {"name": "r²SCAN", "program": "dft", "known_error": "In our tests on 74 crystals, 83 quadrupole couplings of various elements lay typically 10% from the measured ones, and within 25% four times in five, though small ones can be far off."}, "notes": ["The gradients are for atoms at rest. Vzz is the tensor's principal value of largest size. A coupling is the size of eQVzz/h, for the isotope's tabulated quadrupole moment Q (Stone, IAEA, INDC(NDS)-0833, 2021). A site's number counts its element's sites in the structure's order."], "caution": "Some of these results are doubtful; see the notes after them.", "structure": {"cell": {"a": 4.312, "b": 6.147, "c": 12.834}, "sites": [["Mg", "2a", 0, 0, 0], ["Mg", "4i", 0, 0, 0.3203], ["Mg", "4j", 0.5, 0, 0.1637], ["Rh", "4h", 0, 0.2232, 0.5], ["Rh", "8l", 0, 0.2659, 0.1552], ["P", "2d", 0.5, 0, 0.5]], "relaxed_in": "r²SCAN", "starting_structure": "a calculated one from the Alexandria database"}, "values": {"sites": {"Mg1": {"Vzz_1e21_V_per_m2": 0.97, "asymmetry": 1.0, "isotope": "25Mg", "quadrupole_coupling_size_MHz": 4.67, "highest_NQR_line_MHz": 1.24}, "Mg2": {"Vzz_1e21_V_per_m2": 0.54, "asymmetry": 0.32, "Vzz_axis": "along c", "isotope": "25Mg", "quadrupole_coupling_size_MHz": 2.58, "highest_NQR_line_MHz": 0.76}, "Mg3": {"Vzz_1e21_V_per_m2": -0.15, "asymmetry": 0.34, "Vzz_axis": "along a", "isotope": "25Mg", "quadrupole_coupling_size_MHz": 0.73, "highest_NQR_line_MHz": 0.214}, "Rh1": {"Vzz_1e21_V_per_m2": -2.54, "asymmetry": 0.26}, "Rh2": {"Vzz_1e21_V_per_m2": 2.5, "asymmetry": 0.44}, "P": {"Vzz_1e21_V_per_m2": 1.86, "asymmetry": 0.74}}}, "ground_state": {"method": "r²SCAN", "program": "dft", "energy_above_hull_meV_per_atom": 0, "magnetic_order": "none"}, "notes_on_the_results": {"notes": ["At Mg3, a coarser mesh of k-points changes the gradient by 6%.", "At Rh1, Rh2 and P, a coarser mesh of k-points may change the gradient by up to a quarter, or by 0.04 × 10²¹ V/m² where it is small.", "Where the asymmetry is near 1, Vzz's sign and axis say little."]}, "run_times": {"this_property": ["r²SCAN single point with electric field gradients, 2 runs (12 atoms): 9 s (540 k-points) and 15 s (1,125 k-points) on 16 vCPUs (AMD EPYC)."]}}